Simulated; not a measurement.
{"formula": "SnO2", "space_group": "Pbcn", "property": "point defect", "of": {"defect": "F on O's site"}, "method": {"name": "HSE06 supercell at one k-point, with the atoms held where r²SCAN left them after a search in PBEsol, and corrected for its size", "program": "VASP 6.6.1, with our DFT code for the band gap and the permittivities, and pydefect 0.10.1 for the correction"}, "notes": ["Charges from +1 to −1 were calculated, in a supercell of 96 atoms whose images lie 11.1 Å apart. There, at one mean-value k-point, away from Γ, VASP relaxed ten defect structures with PBEsol, and then, with r²SCAN, the best at each charge that the defect held. A relaxation stops, often at its first step in the second functional, once it is predicted to gain under 4 meV more in the first or 8 meV in the second, and that gain is counted. One that runs out of steps may have up to 50 meV left. The size correction (after Kumagai and Oba) uses a static permittivity of 11.4 to 12.0 by axis.", "Only the nearest neighbours are listed, so longer bonds may be left out.", "The remaining notes are on the crystal's structure and ground state.", "The gap of an oxide of Zn, Cd, In or tetravalent Sn in r²SCAN is often half the real one."], "caution": "Some of these results are doubtful; see the notes after them.", "values": {"host_band_gap_eV": 3.13, "stable_charges": [1, 0], "transition_levels": [{"charges": "+1/0", "above_valence_band_eV": 3.11, "below_conduction_band_eV": 0.02, "kind": "shallow donor"}]}, "structure": {"cell": {"a": 4.731, "b": 5.745, "c": 5.239}, "sites": [["Sn", "4c", 0, 0.1651, 0.25], ["O", "8d", 0.2298, 0.1077, 0.5789]], "relaxed_in": "r²SCAN", "starting_structure": "a calculated one from the Open Quantum Materials Database"}, "ground_state": {"method": "r²SCAN", "program": "our DFT code", "energy_above_hull_meV_per_atom": 17, "magnetic_order": "none"}, "notes_on_the_results": {"notes": ["VASP then ran HSE06 on two of the defect's structures and on the perfect cell, with the atoms held. Those are the states that were stable in r²SCAN or might become so, and the hybrid hasn't tested any other charge. The valence-band top is the perfect cell's highest level, moved by r²SCAN's step from its k-point to the true top, and the gap of 3.1 eV is HSE06's by our DFT code. These values leave out spin–orbit coupling, which hardly changes the ground state's gap.", "As the Fermi level rises through the gap, the defect's charge goes from +1 to 0. (+1/0) is shallow: no deeper state of its electron was found, and a hydrogen-like model with a calculated band mass of 0.21 free-electron masses binds it by roughly 0.022 eV. No negative state was found to be stable in the gap.", "Counting from the valence-band top, the study from r²SCAN's energies, in the same gap, has (+1/0) shallow, about 0.022 eV from the conduction-band bottom by a hydrogen-like model.", "At a charge of +1, it has 3 Sn at 2.15 to 2.29 Å, where O had 3 Sn at 2.04 to 2.11 Å.", "In HSE06 some of the charge is in a band at a charge of 0, so that state is left out.", "At a charge of −1 the extra electrons spread widely from each of the search's usual starting structures that settled in PBEsol, whose conduction band lies too low. So four distorted starting structures were relaxed again at a k-point where that band lies 1.23 eV higher. None gave a settled structure with those electrons localised in the gap. A DX centre isn't ruled out.", "These further numbers aren't settled. A state at a charge of 0 isn't counted, since some of the charge is in a band. If it is counted, then by HSE06's own states, at +1 and 0, (+1/0) lies 0.46 eV inside the conduction band. The energy of so spread an electron depends on the cell. At its one k-point, the perfect crystal's lowest empty level lies 0.79 eV above the conduction-band bottom, and the electron gains up to 0.11 eV by exchange with itself.", "A shallow level's depth isn't the hybrid's own, since the model takes its mass and permittivity from the study in r²SCAN. HSE06 often makes so wide a gap too narrow, by a few tenths of an eV or, in the widest, by over 2 eV, so levels may lie further from one edge or both than is given, and one just inside the true gap may be missed.", "The remaining notes are on the crystal's structure and ground state.", "The crystal lies 17 meV per atom above another structure of this formula, one from the Materials Project in space group P4_2/mnm."], "on_the_method": {"known_error": "Twenty donors' levels were 0.13 eV from measured ones on average, but the eight deeper than 0.1 eV were 0.3 off and the worst 1.2."}}, "run_times": {"this_property": ["Our DFT code, r²SCAN single point (12 atoms, 72 k-points): 7 s on 4 vCPUs (Intel Xeon Platinum 8488C).", "Our DFT code, HSE06 single point with band energies (12 atoms, 64 k-points, bands at 2 k-points): 21 s on 16 vCPUs (Intel Xeon 6975P-C).", "Our DFT code, r²SCAN single point with band energies (12 atoms, 128 k-points, bands at 4 k-points): 5 s on 4 vCPUs (AMD EPYC).", "Our DFT code, r²SCAN DFPT Γ-point phonons, permittivity and Born charges with their ground state (12 atoms, 120 k-points, further k-points of its own for the field's response): 2.6 min on 4 vCPUs (Intel Xeon 6975P-C).", "pydefect, finite-size charge corrections, 10 runs: 2 to 3 s each on 4 vCPUs (Intel Xeon), summing to 23 s.", "Its runs, timed or not, include those on the perfect crystal, and the semilocal search for the defect's structures."]}}